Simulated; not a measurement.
{"property": "how strain changes a hop's barrier", "host": "rutile GeO2", "formula": "GeO2", "defect": "an interstitial Zn", "symbol": "Zn_i", "method": "Plane-wave PAW DFT, in a supercell of 144 sites with one k-point away from Γ, Gaussian smearing of 0.01 eV and no symmetry, at 0 K and without vibrations, dispersion or spin–orbit coupling. The starts are the lowest form and the highest saddle of the lowest path for long-range travel that a search with elastic bands had found in r²SCAN, without strain and with an older build. r²SCAN relaxed the atoms to 0.005 eV/Å without strain, and to 0.01 at each strain of the series. The saddle, to twice those forces, came from a minimum-mode search that tested its curvature and order once but not its ends, and was mostly followed by relaxations across that mode and our own Newton steps along it. HSE06 and PBEsol each moved the atoms again, without strain. Each method has its own lattice and elastic constants, and its cutoff's middle is 570 eV in r²SCAN, 510 eV in HSE06 and 510 eV in PBEsol. Each relaxed cell was searched for lower electronic states. A strained one starts from the unstrained structure and magnetic order, so another form may come lower under strain. Dipoles come from the stress less the perfect supercell's, averaged over the defect's own symmetry. Charged formation energies have Kumagai and Oba's correction, with r²SCAN's static permittivity and its slope in the strain. Their dipoles take the band edge's own slope, in place of the program's estimated offset. A barrier is a plain difference of energies.", "known_error": "This kind missed its check against measurements. The main methods missed five measured migration volumes, all small, by 93% of their mean size on average. Only one was in a host with a gap, germanium, where r²SCAN has the right sign but over twice the size. No saddle's anisotropy was checked. A migration volume can depend on the supercell's size, mostly in oxides and Ge. In r²SCAN a larger supercell changed 13 of 77 migration volumes by over 10% and 0.5 Å³, with a median of 19% among those. Ten of them were among the 32 in oxides, and two among the five in Ge.", "definitions": "Strain and stress are positive in tension. The conventional cell's a lies along x and its b in the plane of x and y, and tensors are listed as xx, yy, zz, yz, xz and xy. The elastic dipole is minus the formation energy's slope in the strain, with the atoms' chemical potentials fixed. The relaxation volume is that energy's slope in the pressure, where 1 Å³ is 6.24 meV/GPa. It's the crystal's change of volume at a fixed number of sites. An atom's listed neighbours are only its nearest, and may leave out bonds that are over about a tenth longer. A charged defect's values depend on where its electrons go, and have the Fermi level tied to the valence band's top unless they name the conduction band. Where a strain splits either edge, dipoles and slopes take its mean. The barrier is the saddle's energy over the lowest form's, which needn't lie beside it, and leaves out the defect's formation. The migration dipole is the saddle's less the mean over the lowest form's orientations, and a positive migration volume means that pressure raises the barrier. Under biaxial strain the crystal is a film on the named plane with a free face, and under uniaxial stress a bar along the named direction with free sides, both by linear elasticity. Slopes are for the printed orientation under each equivalent plane or direction. The series takes at each sign the one that lowers the energy most, as if the defect could turn, and does so for the form and the saddle separately, so it gives the easiest copy of this hop, which needn't be enough for long-range travel. The barrier's slopes hold only while a strain splits the lowest form's orientations by less than kT.", "notes": ["This charge needn't be the stable one at a given Fermi level.", "Without strain, one such path runs only along one line, or any equivalent one, and the search found none as low that spreads further."], "host_crystal": {"space_group": "P4_2/mnm", "a_b_c_Å": {"r²SCAN": [4.412, 4.412, 2.87], "HSE06": [4.408, 4.408, 2.861], "PBEsol": [4.428, 4.428, 2.884]}, "volume_per_atom_Å3": {"r²SCAN": 9.31, "HSE06": 9.27, "PBEsol": 9.42}, "bulk_modulus_GPa": {"r²SCAN": 241, "HSE06": 244, "PBEsol": 220}, "elastic_constants_in_r²SCAN_GPa": {"C11": 324, "C12": 181, "C13": 177, "C33": 581, "C44": 157, "C66": 259}, "band_gap_eV": {"r²SCAN": 2.5, "HSE06": 3.85, "PBEsol": 1.58}, "gap_under_pressure_meV_per_GPa": {"r²SCAN": 51.4, "HSE06": 52.8, "PBEsol": 51.4}}, "lowest_form": {"charge": 2, "net_spin_μB": 0, "structure_in_r²SCAN": {"point_group_within_0.1_Å": "2/m", "in_words": "One Zn lies between the sites, with 2 O at 1.85 Å, 4 O at 2.10 Å and 2 Ge at 2.50 Å. The host's other largest moves are Ge by 0.30 Å and Ge by 0.30 Å.", "nearest_atoms_Å": ["Zn 0.00 0.00 0.00", "O 0.97 1.57 0.00", "O -0.97 -1.57 0.00", "O 1.35 -0.83 -1.37", "O -1.35 0.83 -1.37", "O -1.35 0.83 1.37", "O 1.35 -0.83 1.37", "Ge -2.50 0.04 0.00", "Ge 2.50 -0.04 0.00"]}, "Bader_charges_and_volumes_in_r²SCAN": "Zn +1.33 e and 7.2 Å³; the perfect host's Ge +2.61 e and 5.9 Å³; the perfect host's O -1.31 e and 11.0 Å³", "elastic_dipole_eV": {"r²SCAN": [24.0, 32.6, 10.4, 0.0, 0.0, 0.0], "HSE06": [25.2, 33.4, 10.0, 0.0, 0.0, 0.0], "PBEsol": [21.8, 29.7, 10.1, 0.0, 0.0, -0.2]}, "relaxation_volume_Å3": {"r²SCAN": 16.9, "HSE06": 17.4, "PBEsol": 17.0}, "relaxation_volume_with_the_Fermi_level_at_the_conduction_band_Å3": {"r²SCAN": 33.4, "HSE06": 34.3, "PBEsol": 33.5}}, "saddle": {"charge": 2, "net_spin_μB": 0, "structure_in_r²SCAN": {"point_group_within_0.1_Å": "-4", "in_words": "One Zn lies between the sites, with 4 O at 1.88 Å and 4 Ge at 2.58 Å.", "nearest_atoms_Å": ["Zn 0.00 0.00 0.00", "O 1.48 -0.92 -0.71", "O 0.93 1.48 0.70", "O -1.48 0.92 -0.71", "O -0.93 -1.48 0.70", "Ge -0.04 -2.47 -0.76", "Ge 2.47 -0.04 0.74", "Ge -2.47 0.04 0.74", "Ge 0.04 2.47 -0.76"]}, "Bader_charges_and_volumes_in_r²SCAN": "Zn +1.31 e and 7.5 Å³", "elastic_dipole_eV": {"r²SCAN": [28.5, 28.5, 11.1, 0.0, 0.0, 0.0], "HSE06": [29.6, 29.6, 10.7, 0.0, 0.0, 0.0], "PBEsol": [25.8, 25.8, 10.9, 0.0, 0.0, 0.0]}, "relaxation_volume_Å3": {"r²SCAN": 17.1, "HSE06": 17.6, "PBEsol": 17.1}, "relaxation_volume_with_the_Fermi_level_at_the_conduction_band_Å3": {"r²SCAN": 33.6, "HSE06": 34.5, "PBEsol": 33.6}}, "hop": {"largest_moves_between_its_ends": "Zn by (0.0, 0.0, 1.4) Å", "barrier_eV": {"r²SCAN": 0.06, "HSE06": 0.05, "PBEsol": 0.04}, "migration_dipole_eV": {"r²SCAN": [0.2, 0.2, 0.7, 0.0, 0.0, 0.0], "HSE06": [0.3, 0.3, 0.7, 0.0, 0.0, 0.0], "PBEsol": [0.1, 0.1, 0.8, 0.0, 0.0, 0.0]}, "migration_volume_Å3": {"r²SCAN": 0.2, "HSE06": 0.2, "PBEsol": 0.1}, "slopes_of_the_barrier": {"meV_per_%_of_biaxial_strain": {"(0 0 1)": {"r²SCAN": 0, "HSE06": -2, "PBEsol": 4}}, "meV_per_%_of_strain_under_uniaxial_stress": {"[1 0 0], [0 1 0]": {"r²SCAN": 0, "HSE06": -1, "PBEsol": 1}}}, "classical_rates_with_an_assumed_prefactor_of_1e13_per_s": {"at_400_°C": "A method's barrier is under 3 kT, so such a rate doesn't apply."}}, "agreement_of_the_methods": "Each of the defect's volumes and slopes has 3 methods. Of the 4 that aren't close to zero, they agree on every sign, and their range is a median 3% of the largest size.", "series_in_r²SCAN": {"hydrostatic_pressure": {"volume_change_%": [-1.5, 0.0, 1.5], "pressure_GPa": [3.79, 0.0, -3.44], "lowest_form": {"mean_distance_from_Zn_to_its_2_nearest_O_Å": [1.843, 1.848, 1.854]}, "saddle": {"mean_distance_from_Zn_to_its_4_nearest_O_Å": [1.875, 1.882, 1.888]}, "barrier_eV": [0.061, 0.057, 0.052]}, "biaxial_strain_on_(0 0 1)": {"strain_%": [-2.0, -1.0, 0.0, 1.0, 2.0], "stress_GPa": [-8.91, -4.21, 0.0, 3.72, 6.98], "volume_change_per_unit_strain": 1.39, "lowest_form": {"mean_distance_from_Zn_to_its_2_nearest_O_Å": [1.834, 1.84, 1.848, 1.857, 1.868]}, "saddle": {"mean_distance_from_Zn_to_its_4_nearest_O_Å": [1.865, 1.873, 1.882, 1.891, 1.901]}, "barrier_eV": [0.044, 0.054, 0.057, 0.054, 0.05]}, "uniaxial_stress_along_[1 0 0]_unless_another_is_named": {"strain_%": [-1.0, 0.0, 1.0], "stress_GPa": [-2.09, 0.0, 2.06], "volume_change_per_unit_strain": 0.37, "lowest_form": {"direction": ["[1 0 0]", null, "[0 1 0]"], "mean_distance_from_Zn_to_its_2_nearest_O_Å": [1.853, 1.848, 1.858]}, "saddle": {"mean_distance_from_Zn_to_its_4_nearest_O_Å": [1.892, 1.882, 1.897]}, "barrier_eV": [0.137, 0.057, 0.137]}}, "run_times": ["r²SCAN relaxation and search for lower states of the perfect supercell, in the DFT code (144 atoms): 155 s on 8 vCPUs (Intel Xeon).", "r²SCAN relaxation and search for lower states, in the DFT code (145 atoms): 357 s on 8 vCPUs (AMD EPYC).", "r²SCAN relaxations and searches for lower states under strain of the perfect supercell, in the DFT code, 4 runs (144 atoms): 183 to 333 s each on 8 vCPUs (AMD EPYC).", "r²SCAN relaxations and searches for lower states under strain, in the DFT code (145 atoms): 1,026 s on 8 vCPUs (AMD EPYC).", "r²SCAN saddle search and search for lower states, in the DFT code (145 atoms): 733 s on 8 vCPUs (Intel Xeon).", "r²SCAN saddle searches and searches for lower states under strain, in the DFT code (145 atoms): 1,722 s on 8 vCPUs (AMD EPYC 9755).", "HSE06 relaxation and search for lower states of the perfect supercell, in the DFT code (144 atoms): 21 s on one H200.", "HSE06 relaxation and search for lower states, in the DFT code (145 atoms): 27 s on one H100.", "HSE06 saddle search and search for lower states, in the DFT code (145 atoms): 26 s on one H100.", "PBEsol relaxation and search for lower states of the perfect supercell, in the DFT code (144 atoms): 51 s on 8 vCPUs (AMD EPYC).", "PBEsol relaxation and search for lower states, in the DFT code (145 atoms): 189 s on 8 vCPUs (Intel Xeon).", "PBEsol saddle search and search for lower states, in the DFT code (145 atoms): 98 s on 8 vCPUs (Intel Xeon)."]}